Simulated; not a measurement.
{"formula": "YPd15Sb4", "space_group": "P4/mmm", "property": "relaxed structure and formation energy", "method": {"name": "r²SCAN", "program": "dft", "known_error": "On compounds other than oxides and halides in our tests, it missed measured formation enthalpies by 0.06 eV per atom and volumes by 1.6% on average. Its competing phases and elements may have used any of our builds. Put on one zero, their energies agreed within 0.13 meV per atom in nine of ten, but about one magnetic run in fifty ended in another state."}, "notes": ["A learned potential took the relaxation's first steps, and DFT finished it. No distortion of lower symmetry was looked for, except any that an order of spins or orbitals brings, so the crystal may be unstable against one.", "The values with spin–orbit coupling rest on a further run, with no atom moved. All the others leave it out.", "The hull is built from a list of measured and predicted phases of these elements, in the same method. Most of those were relaxed by a learned potential and then loosely by DFT, which in a few left the potential's cell as it was.", "In our tests the cohesive energies of 22 transition metals missed by 0.4 eV per atom on average, and a compound carries its elements' errors in proportion.", "The states at the Fermi level are averaged over about 0.1 eV.", "A label such as Pd1 counts that element's sites, in the structure's order.", "The formation energy is relative to hcp Y (ferromagnetic in r²SCAN, unlike the real metal; the moments lower that metal by about 40 meV per Y atom), fcc Pd (ferromagnetic in r²SCAN, unlike the real metal; the moments lower that metal by about 10 meV per Pd atom) and rhombohedral Sb.", "Our list of phases has no other structure of this formula, so none was compared."], "values": {"formation_energy_eV_per_atom": -0.464, "energy_above_hull_meV_per_atom": 54, "cohesive_energy_eV_per_atom": 4.25, "band_gap_eV": 0.0, "states_at_fermi_level_per_eV_per_atom": 0.51, "unenhanced_sommerfeld_coefficient_mJ_per_K2_per_mol_of_atoms": 1.2, "density_g_per_cm3": 10.98, "volume_Å3_per_atom": 16.43, "magnetic_order": "none", "formation_energy_with_spin_orbit_eV_per_atom": -0.457, "band_gap_with_spin_orbit_eV": 0.0, "states_at_fermi_level_with_spin_orbit_per_eV_per_atom": 0.52, "dimensions_of_bonding": 3, "is_polar": false, "nearest_neighbours_Å": {"Pd–Sb": 2.79, "Pd–Pd": 2.81, "Y–Pd": 2.87}, "neighbours": {"Y": "12 Pd (4 at 2.87 and 8 at 2.91 Å) [cuboctahedron]", "Pd1": "4 Y at 2.87 Å and 8 Pd at 2.91 Å [cuboctahedron]", "Pd2, Pd3, Pd4 and Pd6": "8 Pd at 2.81 to 2.87 Å and 4 Sb at 2.83 to 2.87 Å [cuboctahedron]", "Pd5": "2 Sb at 2.79 Å, 8 Pd (2 at 2.85, 4 at 2.87 and 2 at 2.91 Å) and 2 Y at 2.91 Å", "Sb1 and Sb2": "12 Pd at 2.79 to 2.87 Å [cuboctahedron]"}, "shortest_distances_of_other_pairs_Å": {"Sb–Sb": 4.0}, "lowest_mixture_of_other_formulas": [{"formula": "Pd20Sb7", "space_group": "R-3", "share_of_atoms": 0.72, "formation_energy_eV_per_atom": -0.439, "structure_is_from": "the Materials Project"}, {"formula": "YPd3", "space_group": "Pm-3m", "share_of_atoms": 0.2, "formation_energy_eV_per_atom": -0.883, "structure_is_from": "the Materials Project"}, {"formula": "Pd5Sb", "space_group": "C2/m", "share_of_atoms": 0.08, "formation_energy_eV_per_atom": -0.315, "structure_is_by_analogy": true}], "energy_above_that_mixture_meV_per_atom": 54}, "structure": {"cell": {"a": 4.053, "c": 20.005}, "sites": [["Y", "1a", 0, 0, 0], ["Pd", "1c", 0.5, 0.5, 0], ["Pd", "2e", 0, 0.5, 0.5], ["Pd", "2h", 0.5, 0.5, 0.2046], ["Pd", "2h", 0.5, 0.5, 0.4009], ["Pd", "4i", 0, 0.5, 0.1044], ["Pd", "4i", 0, 0.5, 0.3017], ["Sb", "2g", 0, 0, 0.2003], ["Sb", "2g", 0, 0, 0.4001]], "relaxed_in": "r²SCAN", "before_relaxation": {"source": "a calculated one from the Alexandria database", "space_group": "P4/mmm", "cell": {"a": 4.088, "c": 20.175}, "sites": [["Y", "1a", 0, 0, 0], ["Pd", "1c", 0.5, 0.5, 0], ["Pd", "2e", 0, 0.5, 0.5], ["Pd", "2h", 0.5, 0.5, 0.2046], ["Pd", "2h", 0.5, 0.5, 0.4009], ["Pd", "4i", 0, 0.5, 0.1045], ["Pd", "4i", 0, 0.5, 0.3017], ["Sb", "2g", 0, 0, 0.2004], ["Sb", "2g", 0, 0, 0.4003]]}}, "notes_on_the_results": {"notes": ["No lower state came from starting with parallel spins."]}, "run_times": {"relaxation_and_ground_state": ["The learned potential PET-MAD, first guess at the structure, which DFT may not use (20 atoms): 15 s on 4 vCPUs (Intel Xeon).", "r²SCAN single point, 4 runs (20 atoms): from 32 s (98 k-points, light settings) to 66 s (98 k-points, spin-polarised, light settings) on 4 vCPUs (Intel Xeon), summing to 2.9 min.", "r²SCAN single point (20 atoms, 676 k-points): 41 s on 16 vCPUs (Intel Xeon).", "r²SCAN relaxation (20 atoms, 128 k-points, 5 steps): 24 s on 16 vCPUs (Intel Xeon).", "r²SCAN single point with band energies (20 atoms, 128 k-points, bands at 96 k-points): 37 s on 16 vCPUs (Intel Xeon).", "r²SCAN single point with density of states (20 atoms, 50 k-points, 400-point k-mesh for the density of states): 24 s on 16 vCPUs (Intel Xeon).", "r²SCAN+SOC single point with density of states (20 atoms, 50 k-points, 400-point k-mesh for the density of states): 81 s on 16 vCPUs (Intel Xeon).", "Together these used 68 vCPU-minutes."]}}